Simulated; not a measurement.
{"formula": "NaSr2LaSe4", "space_group": "P2/m", "property": "orbital make-up of the electronic states", "method": {"name": "r²SCAN+rVV10, with Löwdin's projections of the states", "program": "our DFT code", "known_error": "In our tests on 61 crystals, our DFT code and VASP agreed within 0.05 eV on a centre and 1 point on a share nine times in ten, but another choice of orbitals often changes a share by 10 to 60% of itself, and typically moves a centre by 0.1 eV, or by 0.3 for an early metal's d and 0.7 for a metal's p."}, "notes": ["Our DFT code projects the states on free atoms' orbitals, made orthogonal by Löwdin's method, and our own script averages over energy, so counts and shares are approximate.", "A shell's centre is the mean energy of the middle 80% of its filled states, over all its element's atoms, and its marks are the means around their 10% and 90% points. Its count includes its share of the bonds, so a formally empty shell has one too.", "Energies are from the valence-band top, and states are counted down to −12 eV, or −17 for La 5d and Se 4p. A shell may have gaps between its marks, so its centre is a mean and needn't be a level. Weight in a distant band can pull a mark far out, and the centre too.", "The shares of the highest filled and the lowest empty state are means over any states that are degenerate with them. Those within 0.3 eV can differ, since a flatter band nearby can outweigh that state.", "The rest of the states lies in shells that aren't named, such as most elements' outer s, or in no orbital, as between the atoms. Most metals' empty p shells aren't projected on, so their neighbours' counts and shares take in part of that weight.", "The empty d shell of Sr is projected on for the shares, and not for the counts.", "The d shells of Sr and La are wide enough to take in part of the neighbours' states, so their weight in the filled states can be too high.", "The f shell of La is empty in the free atom, so its count is mixed in from other states, and its weight in the filled states depends much on the projection.", "These states are calculated without spin–orbit coupling, which would split Se 4p.", "The remaining notes are on the crystal's structure and ground state.", "The gap in r²SCAN+rVV10 is typically 20 to 30% too narrow, by our tests."], "values": {"filled_shells": {"La 5d": {"electrons_per_atom": 1.8, "centre_eV": null, "lower_mark_eV": null, "upper_mark_eV": -1.0}, "La 4f": {"electrons_per_atom": 0.2, "centre_eV": -0.99, "lower_mark_eV": -3.4, "upper_mark_eV": -0.3}, "Se 4p": {"electrons_per_atom": 5.2, "centre_eV": -1.34, "lower_mark_eV": -2.4, "upper_mark_eV": -0.4}}, "shares_within_0.3_eV_of_the_valence_band_top_percent": {"Se 4p": 92, "Sr 4d": 3, "La 5d": 2, "La 4f": 2, "the rest": 2}, "shares_within_0.3_eV_of_the_conduction_band_bottom_percent": {"La 5d": 59, "Sr 4d": 33, "Se 4p": 3, "La 4f": 2, "the rest": 3}, "shares_of_the_highest_filled_state_percent": {"Se 4p": 96, "La 4f": 3, "the rest": 2}, "shares_of_the_lowest_empty_state_percent": {"La 5d": 58, "Sr 4d": 38, "Se 4p": 1, "the rest": 3}}, "structure": {"cell": {"a": 7.48, "b": 4.383, "c": 7.514, "beta": 108.89}, "sites": [["Na", "1a", 0, 0, 0], ["Sr", "1f", 0, 0.5, 0.5], ["Sr", "1g", 0.5, 0, 0.5], ["La", "1e", 0.5, 0.5, 0], ["Se", "2m", 0.255, 0, 0.7595], ["Se", "2n", 0.2556, 0.5, 0.2452]], "relaxed_in": "r²SCAN+rVV10", "starting_structure": "a calculated one from the Alexandria database"}, "ground_state": {"method": "r²SCAN+rVV10", "program": "our DFT code", "energy_above_hull_meV_per_atom": 25, "magnetic_order": "none"}, "notes_on_the_results": {"notes": ["Part of La 5d lies far down, among the s bands, which pull its lower mark down to −10.7 eV, and can pull its centre too, which comes out at −2.65 eV, so neither is given as a value."]}, "run_times": {"this_property": ["Our DFT code, r²SCAN+rVV10 single point with density of states, 2 runs (8 atoms, 96 k-points, 832-point k-mesh for the density of states): 29 to 42 s each on 16 vCPUs (Intel Xeon).", "Of these, the runs added for the analysis of the shells (methods run: r²SCAN+rVV10) used 11 vCPU-minutes.", "Of these, the runs added for the analysis of the band edges (methods run: r²SCAN+rVV10) used 7.7 vCPU-minutes.", "A calculation may also rest on runs that weren't added for it."]}}